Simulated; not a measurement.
{"formula": "Sc4Ni3Zn", "space_group": "P4/mmm", "property": "optical response and colour of a metal", "method": {"name": "r²SCAN", "program": "dft", "known_error": "In our tests on 21 metals, its reflectance near 633 nm missed the measured one by 4 percentage points in the median, but by 19 to 28 in copper, TiN and AuAl₂, and in an earlier test by 38 in VN."}, "notes": ["The spectrum is that of independent particles, without local fields or spin–orbit coupling. The free electrons' damping isn't calculated, but taken as 0.1 eV. The transitions between bands are smeared by 0.1 eV, and their lifetimes, which would smooth peaks and dips, are left out.", "A reflectance is a flat surface's at normal incidence, and the colour is that of its mirror reflection in daylight. They and ε are means over polarisations. The film is free-standing and has that mean ε, and the sunlight is AM1.5G. The sphere is far smaller than the wavelength, and a value for a range is a mean over photon energy. The dip is the lowest clear local minimum from 390 to 750 nm, and its place is only rough.", "The lowest plasmon is taken as the first energy at which ε₁ rises through zero with an ε₂ under 2, or under 5 if that zero is sharp. The strongest peak of energy loss can lie far higher. Over 8 eV ε₁ often grazes zero, so the plasmon can be many eV wide, and another zero could have counted. Its energy hasn't been tested against measurement."], "structure": {"cell": {"a": 4.491, "c": 6.452}, "sites": [["Sc", "4i", 0, 0.5, 0.2418], ["Ni", "1a", 0, 0, 0], ["Ni", "1b", 0, 0, 0.5], ["Ni", "1c", 0.5, 0.5, 0], ["Zn", "1d", 0.5, 0.5, 0.5]], "relaxed_in": "r²SCAN", "starting_structure": "a calculated one from the Alexandria database"}, "values": {"unscreened_plasma_energy_of_free_electrons_eV": 5.38, "least_unscreened_plasma_energy_over_polarisations_eV": 5.31, "polarisation_of_plasmon_and_onset": "none, as they are those of the mean ε", "lowest_plasmon_eV": 13.62, "interband_onset_eV": null, "reflectance_percent": {"450 nm": 40, "550 nm": 35, "633 nm": 34, "650 nm": 35}, "permittivity_at_633_nm": {"ε1": 1.3, "ε2": 7.4}, "dip_in_reflectance": {"wavelength_nm": 600, "reflectance_percent": 33}, "interband_ε2": {"0.5 eV": 44, "0.75 eV": 22, "1 eV": 13, "1.25 eV": 7.6, "1.5 eV": 4.8, "2 eV": 7.2, "3 eV": 11, "5 eV": 8.1}, "colour_CIELAB": {"L*": 66, "a*": 0, "b*": -6, "C*": 6}, "sunlight_absorbed_by_an_opaque_piece_percent": 42, "daylight_through_a_10_nm_film_percent": 44, "width_of_hyperbolic_range_eV": 0.0, "absorption_of_a_small_sphere_in_water_um2_per_um3": {"400 to 700 nm": 19, "700 to 1350 nm": 12}, "mean_interband_ε2_from_800_to_2500_nm": 16}, "ground_state": {"method": "r²SCAN", "program": "dft", "energy_above_hull_meV_per_atom": 19, "magnetic_order": "none"}, "notes_on_the_results": {"notes": ["The free electrons' plasma energy is 5.38 eV (5.4 across c and 5.3 along c). The mean ε₁ first rises through zero at 1.85 eV, but with an ε₂ of 6.8 that is too damped to count as a plasmon. The lowest zero that is sharp, or has little loss, is the plasmon at 13.62 eV.", "Up to 8 eV, the mean ε₂ of the transitions between bands has a local peak of 13 at 3.7 eV. It is already over 1 at 0.3 eV, the lowest energy that is looked at, so no onset is given. A clear window, in which it stays under 1 just above the plasmon, is looked for only where the plasmon lies under 5 eV.", "Between 0.5 and 5 eV, a small sphere of it in water absorbs with its most prominent peak at 1.66 eV, where its cross-section for each volume is 32 μm² per μm³ and ε is −3.5 + 5.4i for the polarisation that absorbs most. By 5 eV that cross-section has risen further, to 65. The sphere's plasmon needs ε₁ near −3.5 and a small ε₂.", "From 3.86 eV to 4.00 eV, ε₁ is negative for one polarisation and positive for another. But to count as hyperbolic it has to be larger in size than ε₂ in both, and no such range is 0.05 eV wide. Within that stretch it comes nearest at 3.96 eV, where ε is −0.31 + 12i across c and 0.38 + 12i along c."]}, "run_times": {"this_property": ["r²SCAN single point with independent-particle optics (8 atoms, 490 k-points, 245-point k-mesh for the optics, 131 bands, k·p interpolation between the k-points): 58 s on 4 vCPUs (AMD EPYC)."]}}